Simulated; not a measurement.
{"formula": "BaCu2Au9", "space_group": "I4_1/amd", "property": "relaxed structure and formation energy", "method": {"name": "r²SCAN", "program": "dft", "known_error": "On alloys and other crystals with few anions or none in our tests, it missed measured formation enthalpies by 0.05 eV per atom and volumes by 1.5% on average. Its competing phases and elements may have used any of our builds. Put on one zero, their energies agreed within 0.13 meV per atom in nine of ten, but about one magnetic run in fifty ended in another state."}, "notes": ["A learned potential took the relaxation's first steps, and DFT finished it. No distortion of lower symmetry was looked for, except any that an order of spins or orbitals brings, so the crystal may be unstable against one.", "The values with spin–orbit coupling rest on a further run, with no atom moved. All the others leave it out.", "The hull is built from a list of measured and predicted phases of these elements, in the same method. Most of those were relaxed by a learned potential and then loosely by DFT, which in a few left the potential's cell as it was.", "In our tests the cohesive energies of 22 transition metals missed by 0.4 eV per atom on average, and a compound carries its elements' errors in proportion.", "The states at the Fermi level are averaged over about 0.1 eV.", "A label such as Au1 counts that element's sites, in the structure's order.", "The formation energy is relative to bcc Ba, fcc Cu and fcc Au.", "Our list of phases has no other structure of this formula, so none was compared."], "values": {"formation_energy_eV_per_atom": -0.251, "energy_above_hull_meV_per_atom": 15, "cohesive_energy_eV_per_atom": 3.64, "band_gap_eV": 0.0, "states_at_fermi_level_per_eV_per_atom": 0.28, "unenhanced_sommerfeld_coefficient_mJ_per_K2_per_mol_of_atoms": 0.67, "density_g_per_cm3": 14.91, "volume_Å3_per_atom": 18.91, "magnetic_order": "none", "formation_energy_with_spin_orbit_eV_per_atom": -0.253, "band_gap_with_spin_orbit_eV": 0.0, "states_at_fermi_level_with_spin_orbit_per_eV_per_atom": 0.29, "dimensions_of_bonding": 3, "is_polar": false, "nearest_neighbours_Å": {"Cu–Au": 2.67, "Ba–Au": 3.49}, "neighbours": {"Ba": "18 Au (8 at 3.49, 2 at 3.61 and 8 at 3.62 Å) and 4 Cu at 3.90 Å", "Cu": "10 Au (4 at 2.67, 4 at 2.74 and 2 at 2.94 Å) and 2 Ba at 3.90 Å", "Au1": "4 Cu at 2.94 Å, 8 Au at 2.97 Å and 2 Ba at 3.61 Å", "Au2": "2 Cu at 2.67 and 2.74 Å, 8 Au at 2.71 to 3.02 Å and 2 Ba at 3.49 and 3.62 Å"}, "lowest_mixture_of_other_formulas": [{"formula": "BaAu5", "space_group": "P6/mmm", "share_of_atoms": 0.5, "formation_energy_eV_per_atom": -0.486, "structure_is_from": "the Materials Project"}, {"formula": "CuAu2", "space_group": "I4/mmm", "share_of_atoms": 0.5, "formation_energy_eV_per_atom": -0.046, "structure_is_from": "Alexandria"}], "energy_above_that_mixture_meV_per_atom": 15}, "structure": {"origin_choice": 2, "cell": {"a": 11.209, "c": 7.225}, "sites": [["Ba", "4a", 0, 0.75, 0.125], ["Cu", "8d", 0, 0, 0.5], ["Au", "4b", 0, 0.25, 0.375], ["Au", "32i", 0.121, 0.0465, 0.1892]], "relaxed_in": "r²SCAN", "before_relaxation": {"source": "a calculated one from the Alexandria database", "space_group": "I4_1/amd", "origin_choice": 2, "cell": {"a": 11.31, "c": 7.372}, "sites": [["Ba", "4a", 0, 0.75, 0.125], ["Cu", "8d", 0, 0, 0.5], ["Au", "4b", 0, 0.25, 0.375], ["Au", "32i", 0.1213, 0.0466, 0.1896]]}}, "notes_on_the_results": {"notes": ["The relaxed crystal is itself among the listed phases, one from Alexandria.", "No lower state came from starting with parallel spins."]}, "run_times": {"relaxation_and_ground_state": ["The learned potential PET-MAD, first guess at the structure, which DFT may not use (24 atoms): 20 s on 4 vCPUs (AMD EPYC).", "r²SCAN single point, 2 runs (24 atoms): 31 s (96 k-points, light settings) and 36 s (24 k-points, spin-polarised) on 4 vCPUs (Intel Xeon).", "r²SCAN single point, 3 runs (24 atoms): from 31 s (256 k-points) to 32 s (96 k-points, spin-polarised, light settings) on 16 vCPUs (Intel Xeon), summing to 95 s.", "r²SCAN relaxation, 2 runs (24 atoms): 30 s (96 k-points, 6 steps) and 71 s (256 k-points, 4 steps) on 16 vCPUs (Intel Xeon).", "r²SCAN single point with band energies (24 atoms, 96 k-points, bands at 72 k-points): 60 s on 16 vCPUs (Intel Xeon).", "r²SCAN single point with density of states (24 atoms, 45 k-points, 360-point k-mesh for the density of states): 35 s on 16 vCPUs (Intel Xeon).", "r²SCAN+SOC single point with density of states (24 atoms, 45 k-points, 360-point k-mesh for the density of states): 93 s on 16 vCPUs (Intel Xeon).", "Together these used 1.8 vCPU-hours."]}}